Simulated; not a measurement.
{"formula": "CoPd2", "space_group": "Pnma", "property": "magnetic ground state among collinear orders", "method": {"name": "r²SCAN", "program": "dft", "known_error": "On metals of V to Ni other than oxides and halides in our tests, it told rightly whether a magnet has a net moment or is an antiferromagnet in 82 of 96, made strong magnets' net moments 14% too large on average, and gave moments to 13 of 22 that have no magnetic order. Its competing phases and elements may have used any of our builds. Put on one zero, their energies agreed within 0.13 meV per atom in nine of ten, but about one magnetic run in fifty ended in another state."}, "notes": ["The moments are spins alone, and a site's is that within a sphere whose radius is about 0.4 of its atom's shortest bond.", "A label such as Pd1 counts that element's sites, in the structure's order.", "Moments that are too large can reverse the polarisation's sign, as they do in iron.", "r²SCAN puts the magnetic metals Cr, Fe and Co too low in energy beside many of their compounds, so one that has been made can seem unstable, most of all where that element is among its competing phases.", "In our tests r²SCAN made most magnetic metals' net moments too large, a few by over half. A weak moment can be several times too large, and even a large one may not be real."], "caution": "Some of these results are doubtful; see the notes after them.", "structure": {"cell": {"a": 5.457, "b": 3.774, "c": 8.128}, "sites": [["Co", "4c", 0.1279, 0.25, 0.0843], ["Pd", "4c", 0.1039, 0.25, 0.7591], ["Pd", "4c", 0.1396, 0.25, 0.4218]], "relaxed_in": "r²SCAN", "starting_structure": "a calculated one from the Alexandria database"}, "values": {"magnetic_order": "ferromagnetic", "kind_of_order_is_decided_in_this_method": true, "net_moment_μB_per_formula_unit": 2.79, "magnetisation_T": 0.78, "site_moments_μB": {"Co": 2.28, "Pd1": 0.32, "Pd2": 0.3}, "spin_polarisation_at_fermi_level_percent": -54, "list_of_orders": [{"order": "parallel spins", "energy_meV_per_magnetic_atom": 0}, {"order": "spins opposed in none of the Co–Co pairs at 2.72 Å and half at 3.84 Å", "energy_meV_per_magnetic_atom": 43}, {"order": "spins opposed in 1/4 of the Co–Co pairs at 2.72 Å and half at 3.84 Å", "energy_meV_per_magnetic_atom": 63}, {"order": "spins opposed in none of the Co–Co pairs at 2.72 Å and all at 3.84 Å", "energy_meV_per_magnetic_atom": 70}, {"order": "spins opposed in all of the Co–Co pairs at 2.72 Å and none at 3.84 Å", "energy_meV_per_magnetic_atom": 86}]}, "ground_state": {"method": "r²SCAN", "program": "dft", "energy_above_hull_meV_per_atom": 33}, "notes_on_the_results": {"notes": ["By their coarse meshes of k-points, the list's energies can be several meV off.", "The polarisation is averaged over about 0.1 eV, and is negative since it favours the minority spin.", "The crystal lies 33 meV per atom above another structure of this formula, one from Alexandria in space group I4/mmm.", "This is the lowest state found from 14 collinear starts. The list's distances and energies, per Co, are from rougher runs with fewer k-points, on the structure relaxed from parallel spins. With the two compared states relaxed and with the full k-points, the best other state lies 42 meV per Co higher. The list leaves out further states, from +89 up."]}}